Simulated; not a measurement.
{"formula": "C20H20N6NiO10", "space_group": "P-1", "property": "electric field gradients and quadrupole couplings", "method": {"name": "r²SCAN+rVV10", "program": "our DFT code", "known_error": "In our tests on 74 crystals, none a known magnet or with a U, 83 quadrupole couplings lay typically 10% from the measured ones, but small ones can be far off, and in four salts with nearly degenerate d orbitals Fe's Mössbauer splittings were mostly 1.6 to 3 times too large."}, "notes": ["The gradients are for atoms at rest. Vzz is the tensor's principal value of largest size. A coupling is the size of eQVzz/h, for the isotope's tabulated quadrupole moment Q (Stone, IAEA, INDC(NDS)-0833, 2021). A site's number counts its element's sites in the structure's order.", "The gradient at Ni is less sure than the known error says. In our repeats of gradients over 0.3 × 10²¹ V/m² that passed our other checks, our DFT code's and VASP's sizes differed by over a quarter at 17 of 48 sites of Ni and 12 of 44 of Ir, against 4% of all others.", "The gradients are those of the magnetic state, whose order, uneven filling of the orbitals or slight distortion can give a site a gradient or an asymmetry that the structure's symmetry forbids. Where it makes a site's atoms differ, the largest is given. An NQR line leaves out the hyperfine field of that order, which would split it.", "Our tests had no ²H, and no ¹⁴N in a molecule. Where water or a CH₃, NH₃ or NH₄ group turns, a measured coupling is an average, and can be far smaller.", "The remaining notes are on the crystal's structure and ground state.", "Without a U, the gap in r²SCAN+rVV10 of a compound with moments on an open d shell can be several times too narrow.", "r²SCAN+rVV10 can choose the wrong magnetic order, or give one to a crystal that really has none."], "caution": "Some of these results are doubtful; see the notes after them.", "values": {"sites": {"Ni": {"Vzz_1e21_V_per_m2": -9.21, "asymmetry": 0.35, "isotope": "61Ni", "quadrupole_coupling_size_MHz": 36.1, "highest_NQR_line_MHz": 18.4}, "C1": {"Vzz_1e21_V_per_m2": -1.95, "asymmetry": 0.05}, "C2": {"Vzz_1e21_V_per_m2": 3.63, "asymmetry": 0.3}, "C3": {"Vzz_1e21_V_per_m2": 3.31, "asymmetry": 0.06}, "C4": {"Vzz_1e21_V_per_m2": -2.53, "asymmetry": 0.33}, "C5": {"Vzz_1e21_V_per_m2": -2.12, "asymmetry": 0.05}, "C6": {"Vzz_1e21_V_per_m2": 3.07, "asymmetry": 0.32}, "C7": {"Vzz_1e21_V_per_m2": 3.35, "asymmetry": 0.27}, "C8": {"Vzz_1e21_V_per_m2": 3.34, "asymmetry": 0.3}, "C9": {"Vzz_1e21_V_per_m2": -3.18, "asymmetry": 0.59}, "C10": {"Vzz_1e21_V_per_m2": 3.3, "asymmetry": 0.08}, "O1": {"Vzz_1e21_V_per_m2": -13.3, "asymmetry": 0.47, "isotope": "17O", "quadrupole_coupling_size_MHz": 8.22, "highest_NQR_line_MHz": 2.37}, "O2": {"Vzz_1e21_V_per_m2": -22.6, "asymmetry": 0.62, "isotope": "17O", "quadrupole_coupling_size_MHz": 14.0, "highest_NQR_line_MHz": 3.94}, "O3": {"Vzz_1e21_V_per_m2": -11.6, "asymmetry": 0.73, "isotope": "17O", "quadrupole_coupling_size_MHz": 7.19, "highest_NQR_line_MHz": 1.99}, "O4": {"Vzz_1e21_V_per_m2": -12.3, "asymmetry": 0.85, "isotope": "17O", "quadrupole_coupling_size_MHz": 7.6, "highest_NQR_line_MHz": 2.06}, "O5": {"Vzz_1e21_V_per_m2": -22.0, "asymmetry": 0.68, "isotope": "17O", "quadrupole_coupling_size_MHz": 13.6, "highest_NQR_line_MHz": 3.8}, "N1": {"Vzz_1e21_V_per_m2": -3.97, "asymmetry": 0.35, "Vzz_axis": "at 89° to the line to its nearest atom, an H", "isotope": "14N", "quadrupole_coupling_size_MHz": 1.96, "highest_NQR_line_MHz": 1.64}, "N2": {"Vzz_1e21_V_per_m2": -5.2, "asymmetry": 0.42, "Vzz_axis": "at 52° to its shortest bond (to C)", "isotope": "14N", "quadrupole_coupling_size_MHz": 2.57, "highest_NQR_line_MHz": 2.2}, "N3": {"Vzz_1e21_V_per_m2": -2.49, "asymmetry": 0.06, "Vzz_axis": "at 61° to its shortest bond (to O)", "isotope": "14N", "quadrupole_coupling_size_MHz": 1.23, "highest_NQR_line_MHz": 0.943}, "H1": {"Vzz_1e21_V_per_m2": 3.28, "asymmetry": 0.12, "isotope": "2H", "quadrupole_coupling_size_MHz": 0.227, "highest_NQR_line_MHz": 0.177}, "H2": {"Vzz_1e21_V_per_m2": 2.92, "asymmetry": 0.04, "isotope": "2H", "quadrupole_coupling_size_MHz": 0.202, "highest_NQR_line_MHz": 0.153}, "H3": {"Vzz_1e21_V_per_m2": 2.93, "asymmetry": 0.08, "isotope": "2H", "quadrupole_coupling_size_MHz": 0.203, "highest_NQR_line_MHz": 0.156}, "H4": {"Vzz_1e21_V_per_m2": 2.8, "asymmetry": 0.04, "isotope": "2H", "quadrupole_coupling_size_MHz": 0.193, "highest_NQR_line_MHz": 0.147}, "H5": {"Vzz_1e21_V_per_m2": 2.82, "asymmetry": 0.11, "isotope": "2H", "quadrupole_coupling_size_MHz": 0.195, "highest_NQR_line_MHz": 0.152}, "H6": {"Vzz_1e21_V_per_m2": 2.79, "asymmetry": 0.05, "isotope": "2H", "quadrupole_coupling_size_MHz": 0.192, "highest_NQR_line_MHz": 0.147}, "H7": {"Vzz_1e21_V_per_m2": 3.01, "asymmetry": 0.1, "isotope": "2H", "quadrupole_coupling_size_MHz": 0.208, "highest_NQR_line_MHz": 0.161}, "H8": {"Vzz_1e21_V_per_m2": 2.84, "asymmetry": 0.09, "isotope": "2H", "quadrupole_coupling_size_MHz": 0.196, "highest_NQR_line_MHz": 0.152}, "H9": {"Vzz_1e21_V_per_m2": 3.56, "asymmetry": 0.11, "isotope": "2H", "quadrupole_coupling_size_MHz": 0.246, "highest_NQR_line_MHz": 0.191}, "H10": {"Vzz_1e21_V_per_m2": 2.83, "asymmetry": 0.05, "isotope": "2H", "quadrupole_coupling_size_MHz": 0.196, "highest_NQR_line_MHz": 0.149}}}, "structure": {"cell": {"a": 5.568, "b": 7.726, "c": 12.464, "alpha": 77.7, "beta": 89.61, "gamma": 89.21}, "sites": [["Ni", "1a", 0, 0, 0], ["C", "2i", 0.0596, 0.6216, 0.1247], ["C", "2i", 0.1708, 0.995, 0.2283], ["C", "2i", 0.2162, 0.8934, 0.4299], ["C", "2i", 0.2846, 0.5074, 0.8896], ["C", "2i", 0.2982, 0.3339, 0.943], ["C", "2i", 0.3093, 0.8941, 0.3256], ["C", "2i", 0.3354, 0.8088, 0.5238], ["C", "2i", 0.3545, 0.2846, 0.5919], ["C", "2i", 0.4488, 0.2767, 0.4893], ["C", "2i", 0.4777, 0.1985, 0.6848], ["O", "2i", 0.0095, 0.9167, 0.7519], ["O", "2i", 0.1323, 0.4454, 0.4031], ["O", "2i", 0.2416, 0.9827, 0.1332], ["O", "2i", 0.2895, 0.9114, 0.918], ["O", "2i", 0.3848, 0.335, 0.3021], ["N", "2i", 0.0573, 0.5327, 0.8475], ["N", "2i", 0.0817, 0.2546, 0.9337], ["N", "2i", 0.3129, 0.3587, 0.3914], ["H", "2i", 0.0106, 0.3508, 0.196], ["H", "2i", 0.0472, 0.9619, 0.4341], ["H", "2i", 0.2424, 0.6389, 0.1476], ["H", "2i", 0.1878, 0.3557, 0.5977], ["H", "2i", 0.2067, 0.9072, 0.8481], ["H", "2i", 0.2664, 0.8104, 0.6051], ["H", "2i", 0.4122, 0.6127, 0.8784], ["H", "2i", 0.4471, 0.2618, 0.9868], ["H", "2i", 0.4379, 0.9774, 0.8992], ["H", "2i", 0.407, 0.2043, 0.7652]], "relaxed_in": "r²SCAN+rVV10", "starting_structure": "a measured one from the Crystallography Open Database"}, "ground_state": {"method": "r²SCAN+rVV10", "program": "our DFT code", "energy_above_hull_meV_per_atom": 292, "magnetic_order": "ferromagnetic", "kind_of_order_is_decided_in_this_method": false}, "notes_on_the_results": {"notes": ["By Löwdin's projections, N1's p orbital along the axis of Vzz holds 1.48 electrons, and the two across it 1.25 each on average; N2's p orbital along the axis of Vzz holds 1.52 electrons, and the two across it 1.23 each on average; N3's p orbital along the axis of Vzz holds 1.13 electrons, and the two across it 1.06 each on average. These counts move charge from anions to cations, so they compare only between sites with like neighbours, and to about 0.03 electron. In our tests such counts followed large changes of a gradient, but not always those of about 10%.", "Where the asymmetry is near 1, Vzz's sign and axis say little.", "The remaining notes are on the crystal's structure and ground state.", "Its volume ends 6% smaller than in the measured structure from which it began. The calculation leaves out thermal and zero-point expansion.", "The magnetic order is undecided, since the lowest states are too close to rank with confidence."]}, "run_times": {"this_property": ["Our DFT code, r²SCAN+rVV10 single point with electric field gradients (57 atoms, 96 k-points, spin-polarised): 85 s on 16 vCPUs (AMD EPYC).", "Our DFT code, r²SCAN+rVV10 single point (57 atoms, 96 k-points, spin-polarised): 1.9 min on 16 vCPUs (AMD EPYC).", "Together these used 54 vCPU-minutes."]}}